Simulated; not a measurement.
{"formula": "Ba2PdH4", "space_group": "Pnma", "property": "lattice thermal conductivity", "of": {"temperature_K": 300}, "method": {"name": "the phonons' Boltzmann equation with three-phonon, four-phonon and isotope scattering, and wave-like tunnelling between branches, on forces from r²SCAN", "program": "The DFT code, phono3py 4.13 and FourPhonon 1.3, with our own scripts for the force constants", "known_error": "In our tests near 300 K, some in PBEsol, crystals that were too anharmonic for this method or had imaginary modes came out at 0.3 to 4 times the measured value."}, "notes": ["The crystal is taken as perfectly ordered, and any mixing of its elements on one kind of site, as in a solid solution, would usually lower the conductivity, and greatly if their masses differ widely.", "An element's sites are numbered in the order in which the structure lists them.", "Wavevectors q are in the reciprocal axes of the conventional cell.", "The remaining notes are on the crystal's structure and ground state.", "The gap in r²SCAN is typically 20 to 30% too narrow, by our tests."], "caution": "Some of these results are doubtful; see the notes after them.", "structure": {"cell": {"a": 8.052, "b": 5.775, "c": 10.183}, "sites": [["Ba", "4c", 0.0131, 0.25, 0.1668], ["Ba", "4c", 0.3539, 0.25, 0.9034], ["Pd", "4c", 0.259, 0.25, 0.5804], ["H", "4c", 0.1715, 0.25, 0.4196], ["H", "4c", 0.4764, 0.25, 0.6112], ["H", "8d", 0.1787, 0.5048, 0.6561]], "relaxed_in": "r²SCAN", "starting_structure": "a calculated one from the Materials Project"}, "values": {"conductivity_W_per_m_K": null}, "ground_state": {"method": "r²SCAN", "program": "dft", "energy_above_hull_meV_per_atom": 0, "magnetic_order": "none"}, "notes_on_the_results": {"notes": ["The conductivity isn't settled, since in displacements as large as thermal motion's at 300 K the cubic forces are 30.0% of the harmonic ones, and we trust force constants of the lattice at rest only up to 30%. The fitted force constants give no imaginary phonon.", "The calculation gives its phonons a mean width of 11.3% of their frequencies, which is too wide for the method, whose limit is 8%. That width may be the method's error, since the crystal has stiff bonds, with phonons up to 1340 cm⁻¹, and where such bonds swing, as in a molecular ion, this method can overstate four-phonon scattering. Without four-phonon scattering, whose calculated rates are unsure once they are so high, the mean width would be 6.2%. The solution itself came to 1.90 W/(m K), as a mean over directions. That and the figures below may be far off, and count as no values. In our tests, crystals that were too anharmonic mostly came out at 0.4 to 0.9 times their measured conductivities, but CuI at 4 times. The force constants were fitted to the forces in 50 randomly displaced supercells, with Born charges found by perturbation theory with r²SCAN.", "By direction, the solution came to 1.71 W/(m K) along a, 2.18 along b and 1.82 along c.", "The heat capacity is 1.66 MJ/(m³ K). In displacements as large as classical thermal motion's, the cubic forces are 30% of the harmonic ones. The strongest bonds set that figure, which says little of a loosely held atom. Over all the modes, most of which carry little heat, the phonons' widths are on average 11.3% of their frequencies, and would be 6.2% without four-phonon scattering. Four-phonon collisions make 15% of the scattering of those that carry the heat.", "Half of the heat is carried by phonons below 36 cm⁻¹, and nine tenths below 82, in a spectrum that reaches 1340 and whose widest gap runs from 625 to 1205. Half is carried by free paths of over 30 nm, in modes that hold 0.76% of the heat capacity. Half is carried by phonons that are faster than 1.9 km/s, and half by those that live longer than 13 ps. These medians follow whichever modes still carry the heat, so more scattering can raise them.", "By frequency, 18% of the heat is carried below 20 cm⁻¹, and from there, in steps of 10 cm⁻¹, the shares are 22, 18, 12, 9, 5, 4, 4 and 3%, with 4% above 100. By branch, counted from the lowest at each wavevector, the first 6 carry 22, 25, 22, 4, 5 and 1%, and the other 78 together 21%.", "These are the 8 modes with the largest shares of the heat on this mesh of 225 wavevectors, each with its number of equivalent wavevectors, its frequency, speed and lifetime, and their joint share: branch 1 at q = (0, 1/9, 0), ×2, 14 cm⁻¹, 2.1 km/s, 120 ps, 3.8%; branch 3 at q = (1/5, 1/9, 1/5), ×8, 42 cm⁻¹, 3.0 km/s, 13 ps, 3.0%; branch 3 at q = (0, 1/9, 1/5), ×4, 33 cm⁻¹, 3.4 km/s, 18 ps, 2.9%; branch 3 at q = (1/5, 1/9, 0), ×4, 37 cm⁻¹, 3.2 km/s, 18 ps, 2.9%; branch 3 at q = (0, 1/9, 0), ×2, 24 cm⁻¹, 3.6 km/s, 29 ps, 2.8%; branch 2 at q = (0, 1/9, 0), ×2, 14 cm⁻¹, 2.1 km/s, 84 ps, 2.8%; branch 2 at q = (0, 0, 1/5), ×2, 14 cm⁻¹, 2.1 km/s, 83 ps, 2.7%; branch 2 at q = (1/5, 0, 0), ×2, 17 cm⁻¹, 2.0 km/s, 62 ps, 2.6%. The modes nearest Γ also stand for the longer waves that the mesh misses, so their shares, and those of the lowest frequencies, depend on the mesh.", "It would be 18% higher without four-phonon scattering, 1% higher with one isotope of each element, and the same by relaxation times, which treat every collision as resisting the flow. Tunnelling between modes gives 11% of it, or 0.22 W/(m K), which is left out of the shares of the heat above. Our own correction for the longest sound waves, which phono3py's mesh samples poorly, gives 15% of the conductivity. In grains of 100 nm, whose walls scatter every phonon, it is 1.39 W/(m K), or 73% as much. That includes 0.22 W/(m K) of tunnelling, which was calculated again with the walls' scattering added to the modes' widths. Of the heat in those grains, tunnelling aside, half is carried below 42 cm⁻¹ and nine tenths below 88, and the lowest three branches carry 58%. With tunnelling, the conductivity within such a grain is 1.29 W/(m K) along a, 1.55 along b and 1.35 along c. Tunnelling isn't calculated again for the mean values without four-phonon scattering and with one isotope of each element, but is held at 0.22 W/(m K).", "By the fitted force constants, the lowest optical mode at Γ is 49 cm⁻¹, moving the atoms mostly along a, with 69% of its kinetic energy on Ba (54% on Ba2 and 15% on Ba1) and 30% on Pd; and the lowest mode of the waves that double the cell, at q = (0, 0, 1/2), is 30 cm⁻¹, moving the atoms mostly along a, with 71% of its kinetic energy on Ba (39% on Ba2 and 32% on Ba1) and 28% on Pd. Under 40 cm⁻¹ the fit can be off by tens of cm⁻¹, and can hide a weak instability. A mode can be low because its atoms are heavy, so these shares needn't show which atom is held most loosely.", "At 300 K its phonons are strongly damped. Heat then also shifts their frequencies, which is left out, and can change the value by a third or more. The widths and the four-phonon share may be too high, and the conductivity too low, since the crystal has stiff bonds, with phonons up to 1340 cm⁻¹, and where such bonds swing, as in a molecular ion, this method can overstate four-phonon scattering. Hydrogen's zero-point motion is large, and its effect on the force constants is left out. In our test, r²SCAN gave LiH 1.5 times its measured conductivity, and NaH 3 times a pressed pellet's.", "A separate calculation of its harmonic spectrum, by frozen waves, found no imaginary mode at its own wavevectors."]}, "run_times": {"this_property": ["Drawing of randomly displaced supercells: 2 s on 4 vCPUs (AMD EPYC).", "r²SCAN single point, 54 runs: from 11 s (112 atoms, 4 k-points) to 55 s (140 atoms, 9 k-points) on 16 vCPUs (AMD EPYC), summing to 22 min.", "r²SCAN DFPT permittivity and Born charges with their ground state (28 atoms, 36 k-points, further k-points of its own for the field's response): 35 s on 16 vCPUs (AMD EPYC).", "phono3py and FourPhonon, phonon Boltzmann transport with three-phonon scattering and randomly sampled four-phonon processes, after a fit of force constants to given forces (28 atoms, 225 three-phonon q-points): 9.5 min on 16 vCPUs (AMD EPYC).", "Together these used 8.5 vCPU-hours."]}}